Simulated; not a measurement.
{"formula": "Zn(NO3)2·2H2O", "space_group": "P2_1/c", "property": "infrared spectrum", "method": {"name": "r²SCAN+rVV10, from the harmonic vibrations at Γ and the Born charges, with the response to a field in r²SCAN", "program": "dft", "known_error": "In our tests of r²SCAN on 200 measured infrared and Raman lines of 41 crystals, half of the frequencies were within 1.6% and nine in ten within 7%, soft ones worst, but no intensity was compared with a measurement."}, "notes": ["By symmetry, the optical modes are 21Ag + 21Bg, seen in Raman spectra alone; and 23Au + 22Bu, seen in infrared spectra alone.", "Only a few kinds of bond are examined in naming a mode's motion, so it may also stretch others.", "The lines are at their harmonic, transverse frequencies. Stability away from Γ wasn't calculated. Intensities are areas, averaged over directions and for a mole of the formula as it's written. A relative one has the largest as 100, and is null where symmetry forbids the line. Brackets give the direction of the field that is absorbed. Only the main shares of the kinetic energy are given.", "Harmonic stretches of bonds to H lie several per cent above the real ones.", "The remaining notes are on the crystal's structure and ground state.", "The gap in r²SCAN+rVV10 is typically 20 to 30% too narrow, by our tests."], "caution": "Some of these results are doubtful; see the notes after them.", "values": {"infrared_active_lines": 45, "strongest_line_cm-1": 3506, "its_intensity_km_per_mol": 2031, "total_intensity_km_per_mol": 9755, "highest_polar_longitudinal_frequency_cm-1": 3639, "lines": [{"frequency_cm-1": 85, "symmetry": "Ag", "relative_intensity": null, "raman_active": true, "kinetic_energy": "O 80%, N 20%", "motion": "shifts NO₃ groups"}, {"frequency_cm-1": 91, "symmetry": "Au (∥ b)", "relative_intensity": 0, "raman_active": false, "kinetic_energy": "Zn 54%, O 38%"}, {"frequency_cm-1": 96, "symmetry": "Ag", "relative_intensity": null, "raman_active": true, "kinetic_energy": "O 94%", "motion": "turns NO₃ groups"}, {"frequency_cm-1": 96, "symmetry": "Au (∥ b)", "relative_intensity": 0, "raman_active": false, "kinetic_energy": "O 81%", "motion": "turns NO₃ groups"}, {"frequency_cm-1": 97, "symmetry": "Bu (⊥ b)", "relative_intensity": 1, "raman_active": false, "kinetic_energy": "Zn 58%, O 36%"}, {"frequency_cm-1": 107, "symmetry": "Bg", "relative_intensity": null, "raman_active": true, "kinetic_energy": "O 80%, N 18%", "motion": "shifts NO₃ groups"}, {"frequency_cm-1": 124, "symmetry": "Bu (⊥ b)", "relative_intensity": 3, "raman_active": false, "kinetic_energy": "O 49%, Zn 46%"}, {"frequency_cm-1": 124, "symmetry": "Au (∥ b)", "relative_intensity": 0, "raman_active": false, "kinetic_energy": "Zn 52%, O 46%"}, {"frequency_cm-1": 126, "symmetry": "Ag", "relative_intensity": null, "raman_active": true, "kinetic_energy": "O 83%", "motion": "shifts NO₃ groups"}, {"frequency_cm-1": 130, "symmetry": "Bg", "relative_intensity": null, "raman_active": true, "kinetic_energy": "O 86%"}, {"frequency_cm-1": 132, "symmetry": "Au (∥ b)", "relative_intensity": 0, "raman_active": false, "kinetic_energy": "O 55%, Zn 30%"}, {"frequency_cm-1": 140, "symmetry": "Bg", "relative_intensity": null, "raman_active": true, "kinetic_energy": "O 85%", "motion": "shifts NO₃ groups"}, {"frequency_cm-1": 143, "symmetry": "Ag", "relative_intensity": null, "raman_active": true, "kinetic_energy": "O 81%", "motion": "shifts NO₃ groups"}, {"frequency_cm-1": 153, "symmetry": "Bu (⊥ b)", "relative_intensity": 3, "raman_active": false, "kinetic_energy": "O 49%, Zn 40%"}, {"frequency_cm-1": 154, "symmetry": "Au (∥ b)", "relative_intensity": 2, "raman_active": false, "kinetic_energy": "Zn 47%, O 40%"}, {"frequency_cm-1": 163, "symmetry": "Bu (⊥ b)", "relative_intensity": 0, "raman_active": false, "kinetic_energy": "O 61%, Zn 20%"}, {"frequency_cm-1": 165, "symmetry": "Au (∥ b)", "relative_intensity": 0, "raman_active": false, "kinetic_energy": "O 70%, Zn 20%"}, {"frequency_cm-1": 172, "symmetry": "Bg", "relative_intensity": null, "raman_active": true, "kinetic_energy": "O 94%", "motion": "turns NO₃ groups"}, {"frequency_cm-1": 173, "symmetry": "Bu (⊥ b)", "relative_intensity": 0, "raman_active": false, "kinetic_energy": "O 80%, Zn 18%", "motion": "turns NO₃ groups"}, {"frequency_cm-1": 174, "symmetry": "Au (∥ b)", "relative_intensity": 0, "raman_active": false, "kinetic_energy": "O 86%", "motion": "turns NO₃ groups"}, {"frequency_cm-1": 178, "symmetry": "Ag", "relative_intensity": null, "raman_active": true, "kinetic_energy": "O 95%", "motion": "turns NO₃ groups"}, {"frequency_cm-1": 190, "symmetry": "Bu (⊥ b)", "relative_intensity": 0, "raman_active": false, "kinetic_energy": "O 84%", "motion": "turns NO₃ groups"}, {"frequency_cm-1": 206, "symmetry": "Bg", "relative_intensity": null, "raman_active": true, "kinetic_energy": "O 94%", "motion": "turns NO₃ groups"}, {"frequency_cm-1": 209, "symmetry": "Ag", "relative_intensity": null, "raman_active": true, "kinetic_energy": "O 90%", "motion": "shifts H₂O groups"}, {"frequency_cm-1": 210, "symmetry": "Au (∥ b)", "relative_intensity": 0, "raman_active": false, "kinetic_energy": "O 85%", "motion": "shifts H₂O groups"}, {"frequency_cm-1": 212, "symmetry": "Bg", "relative_intensity": null, "raman_active": true, "kinetic_energy": "O 81%, H 15%", "motion": "shifts H₂O groups"}, {"frequency_cm-1": 217, "symmetry": "Ag", "relative_intensity": null, "raman_active": true, "kinetic_energy": "O 84%"}, {"frequency_cm-1": 226, "symmetry": "Bu (⊥ b)", "relative_intensity": 3, "raman_active": false, "kinetic_energy": "O 81%"}, {"frequency_cm-1": 242, "symmetry": "Bg", "relative_intensity": null, "raman_active": true, "kinetic_energy": "O 88%"}, {"frequency_cm-1": 246, "symmetry": "Au (∥ b)", "relative_intensity": 2, "raman_active": false, "kinetic_energy": "O 76%", "motion": "shifts NO₃ groups"}, {"frequency_cm-1": 257, "symmetry": "Ag", "relative_intensity": null, "raman_active": true, "kinetic_energy": "O 95%"}, {"frequency_cm-1": 258, "symmetry": "Bu (⊥ b)", "relative_intensity": 6, "raman_active": false, "kinetic_energy": "O 77%"}, {"frequency_cm-1": 265, "symmetry": "Bg", "relative_intensity": null, "raman_active": true, "kinetic_energy": "O 89%"}, {"frequency_cm-1": 282, "symmetry": "Bu (⊥ b)", "relative_intensity": 4, "raman_active": false, "kinetic_energy": "O 87%", "motion": "turns NO₃ groups"}, {"frequency_cm-1": 288, "symmetry": "Au (∥ b)", "relative_intensity": 0, "raman_active": false, "kinetic_energy": "O 87%"}, {"frequency_cm-1": 372, "symmetry": "Bg", "relative_intensity": null, "raman_active": true, "kinetic_energy": "O 89%", "motion": "shifts H₂O groups"}, {"frequency_cm-1": 392, "symmetry": "Ag", "relative_intensity": null, "raman_active": true, "kinetic_energy": "O 91%", "motion": "shifts H₂O groups"}, {"frequency_cm-1": 412, "symmetry": "Au (∥ b)", "relative_intensity": 5, "raman_active": false, "kinetic_energy": "H 63%, O 28%", "motion": "turns H₂O groups"}, {"frequency_cm-1": 413, "symmetry": "Bu (⊥ b)", "relative_intensity": 13, "raman_active": false, "kinetic_energy": "H 68%, O 26%", "motion": "turns H₂O groups"}, {"frequency_cm-1": 429, "symmetry": "Ag", "relative_intensity": null, "raman_active": true, "kinetic_energy": "H 89%", "motion": "turns H₂O groups"}, {"frequency_cm-1": 429, "symmetry": "Bg", "relative_intensity": null, "raman_active": true, "kinetic_energy": "H 86%", "motion": "turns H₂O groups"}, {"frequency_cm-1": 439, "symmetry": "Au (∥ b)", "relative_intensity": 0, "raman_active": false, "kinetic_energy": "O 54%, H 31%, Zn 16%", "motion": "stretches Zn–O"}, {"frequency_cm-1": 441, "symmetry": "Bu (⊥ b)", "relative_intensity": 7, "raman_active": false, "kinetic_energy": "O 58%, H 25%, Zn 17%", "motion": "shifts H₂O groups"}, {"frequency_cm-1": 718, "symmetry": "Bu (⊥ b)", "relative_intensity": 22, "raman_active": false, "kinetic_energy": "H 85%", "motion": "turns H₂O groups"}, {"frequency_cm-1": 723, "symmetry": "Bg", "relative_intensity": null, "raman_active": true, "kinetic_energy": "H 49%, O 45%"}, {"frequency_cm-1": 725, "symmetry": "Au (∥ b)", "relative_intensity": 25, "raman_active": false, "kinetic_energy": "H 82%, O 15%", "motion": "turns H₂O groups"}, {"frequency_cm-1": 736, "symmetry": "Ag", "relative_intensity": null, "raman_active": true, "kinetic_energy": "H 67%, O 30%", "motion": "turns H₂O groups"}, {"frequency_cm-1": 739, "symmetry": "Au (∥ b)", "relative_intensity": 5, "raman_active": false, "kinetic_energy": "O 75%, H 22%", "motion": "bends NO₃ groups"}, {"frequency_cm-1": 744, "symmetry": "Ag", "relative_intensity": null, "raman_active": true, "kinetic_energy": "O 84%", "motion": "bends NO₃ groups"}, {"frequency_cm-1": 746, "symmetry": "Bu (⊥ b)", "relative_intensity": 0, "raman_active": false, "kinetic_energy": "O 71%, H 24%", "motion": "bends NO₃ groups"}, {"frequency_cm-1": 748, "symmetry": "Au (∥ b)", "relative_intensity": 0, "raman_active": false, "kinetic_energy": "O 89%", "motion": "bends NO₃ groups"}, {"frequency_cm-1": 751, "symmetry": "Ag", "relative_intensity": null, "raman_active": true, "kinetic_energy": "O 76%, H 19%", "motion": "bends NO₃ groups"}, {"frequency_cm-1": 751, "symmetry": "Bu (⊥ b)", "relative_intensity": 4, "raman_active": false, "kinetic_energy": "O 87%", "motion": "bends NO₃ groups"}, {"frequency_cm-1": 753, "symmetry": "Bg", "relative_intensity": null, "raman_active": true, "kinetic_energy": "O 92%", "motion": "bends NO₃ groups"}, {"frequency_cm-1": 756, "symmetry": "Bg", "relative_intensity": null, "raman_active": true, "kinetic_energy": "O 55%, H 39%"}, {"frequency_cm-1": 770, "symmetry": "Bu (⊥ b)", "relative_intensity": 5, "raman_active": false, "kinetic_energy": "H 70%, O 29%", "motion": "turns H₂O groups"}, {"frequency_cm-1": 771, "symmetry": "Au (∥ b)", "relative_intensity": 2, "raman_active": false, "kinetic_energy": "H 65%, O 23%", "motion": "turns H₂O groups"}, {"frequency_cm-1": 788, "symmetry": "Ag", "relative_intensity": null, "raman_active": true, "kinetic_energy": "H 79%", "motion": "turns H₂O groups"}, {"frequency_cm-1": 790, "symmetry": "Bg", "relative_intensity": null, "raman_active": true, "kinetic_energy": "H 59%, N 28%", "motion": "turns H₂O groups"}, {"frequency_cm-1": 800, "symmetry": "Bu (⊥ b)", "relative_intensity": 1, "raman_active": false, "kinetic_energy": "N 74%, O 25%", "motion": "bends NO₃ groups"}, {"frequency_cm-1": 804, "symmetry": "Ag", "relative_intensity": null, "raman_active": true, "kinetic_energy": "N 63%, O 25%", "motion": "bends NO₃ groups"}, {"frequency_cm-1": 805, "symmetry": "Au (∥ b)", "relative_intensity": 1, "raman_active": false, "kinetic_energy": "N 65%, O 23%", "motion": "bends NO₃ groups"}, {"frequency_cm-1": 816, "symmetry": "Bg", "relative_intensity": null, "raman_active": true, "kinetic_energy": "N 41%, H 39%, O 20%", "motion": "bends NO₃ groups"}, {"frequency_cm-1": 1067, "symmetry": "Bg", "relative_intensity": null, "raman_active": true, "kinetic_energy": "O 96%", "motion": "stretches N–O symmetrically"}, {"frequency_cm-1": 1069, "symmetry": "Bu (⊥ b)", "relative_intensity": 4, "raman_active": false, "kinetic_energy": "O 96%", "motion": "stretches N–O symmetrically"}, {"frequency_cm-1": 1071, "symmetry": "Ag", "relative_intensity": null, "raman_active": true, "kinetic_energy": "O 97%", "motion": "stretches N–O symmetrically"}, {"frequency_cm-1": 1071, "symmetry": "Au (∥ b)", "relative_intensity": 0, "raman_active": false, "kinetic_energy": "O 97%", "motion": "stretches N–O symmetrically"}, {"frequency_cm-1": 1283, "symmetry": "Bu (⊥ b)", "relative_intensity": 98, "raman_active": false, "kinetic_energy": "N 71%, O 27%", "motion": "stretches N–O antisymmetrically"}, {"frequency_cm-1": 1289, "symmetry": "Ag", "relative_intensity": null, "raman_active": true, "kinetic_energy": "N 72%, O 26%", "motion": "stretches N–O antisymmetrically"}, {"frequency_cm-1": 1324, "symmetry": "Au (∥ b)", "relative_intensity": 16, "raman_active": false, "kinetic_energy": "N 71%, O 26%", "motion": "stretches N–O antisymmetrically"}, {"frequency_cm-1": 1339, "symmetry": "Bg", "relative_intensity": null, "raman_active": true, "kinetic_energy": "N 69%, O 28%", "motion": "stretches N–O antisymmetrically"}, {"frequency_cm-1": 1472, "symmetry": "Bg", "relative_intensity": null, "raman_active": true, "kinetic_energy": "N 60%, O 30%", "motion": "stretches N–O antisymmetrically"}, {"frequency_cm-1": 1474, "symmetry": "Bu (⊥ b)", "relative_intensity": 71, "raman_active": false, "kinetic_energy": "N 65%, O 32%", "motion": "stretches N–O antisymmetrically"}, {"frequency_cm-1": 1483, "symmetry": "Au (∥ b)", "relative_intensity": 5, "raman_active": false, "kinetic_energy": "N 52%, O 27%, H 21%", "motion": "stretches N–O antisymmetrically"}, {"frequency_cm-1": 1502, "symmetry": "Ag", "relative_intensity": null, "raman_active": true, "kinetic_energy": "N 58%, O 29%", "motion": "stretches N–O antisymmetrically"}, {"frequency_cm-1": 1608, "symmetry": "Bu (⊥ b)", "relative_intensity": 15, "raman_active": false, "kinetic_energy": "H 89%", "motion": "bends H₂O groups"}, {"frequency_cm-1": 1628, "symmetry": "Ag", "relative_intensity": null, "raman_active": true, "kinetic_energy": "H 80%", "motion": "bends H₂O groups"}, {"frequency_cm-1": 1639, "symmetry": "Bg", "relative_intensity": null, "raman_active": true, "kinetic_energy": "H 81%", "motion": "bends H₂O groups"}, {"frequency_cm-1": 1662, "symmetry": "Au (∥ b)", "relative_intensity": 1, "raman_active": false, "kinetic_energy": "H 70%, N 18%", "motion": "bends H₂O groups"}, {"frequency_cm-1": 3497, "symmetry": "Ag", "relative_intensity": null, "raman_active": true, "kinetic_energy": "H 95%", "motion": "stretches O–H"}, {"frequency_cm-1": 3498, "symmetry": "Bg", "relative_intensity": null, "raman_active": true, "kinetic_energy": "H 95%", "motion": "stretches O–H"}, {"frequency_cm-1": 3504, "symmetry": "Au (∥ b)", "relative_intensity": 0, "raman_active": false, "kinetic_energy": "H 95%", "motion": "stretches O–H"}, {"frequency_cm-1": 3506, "symmetry": "Bu (⊥ b)", "relative_intensity": 100, "raman_active": false, "kinetic_energy": "H 95%", "motion": "stretches O–H"}, {"frequency_cm-1": 3618, "symmetry": "Ag", "relative_intensity": null, "raman_active": true, "kinetic_energy": "H 94%", "motion": "stretches O–H"}, {"frequency_cm-1": 3620, "symmetry": "Bu (⊥ b)", "relative_intensity": 44, "raman_active": false, "kinetic_energy": "H 94%", "motion": "stretches O–H"}, {"frequency_cm-1": 3625, "symmetry": "Bg", "relative_intensity": null, "raman_active": true, "kinetic_energy": "H 94%", "motion": "stretches O–H"}, {"frequency_cm-1": 3625, "symmetry": "Au (∥ b)", "relative_intensity": 8, "raman_active": false, "kinetic_energy": "H 94%", "motion": "stretches O–H"}]}, "structure": {"cell": {"a": 5.576, "b": 5.899, "c": 8.421, "beta": 89.32}, "sites": [["Zn", "2a", 0, 0, 0], ["N", "4e", 0.2541, 0.148, 0.6979], ["H", "4e", 0.2056, 0.6665, 0.892], ["H", "4e", 0.4118, 0.7197, 0.4837], ["O", "4e", 0.0486, 0.1111, 0.7577], ["O", "4e", 0.2406, 0.7552, 0.4908], ["O", "4e", 0.266, 0.2364, 0.07], ["O", "4e", 0.4365, 0.0764, 0.7584]], "relaxed_in": "r²SCAN+rVV10", "starting_structure": "a measured one from the Crystallography Open Database"}, "ground_state": {"method": "r²SCAN+rVV10", "program": "dft", "energy_above_hull_meV_per_atom": 0, "magnetic_order": "none"}, "notes_on_the_results": {"notes": ["The second strongest line, at 1283 cm⁻¹, is 98% as strong as the strongest, so a small error could make them change places.", "The Born charges, as means over directions and each element's atoms, are 2.38 for Zn, 2.00 for N, 0.58 for H and −1.09 for O. A line's dipole needn't follow from the mean Born charges, since their principal values run from 0.30 to 3.04 for N, from 0.35 to 1.07 for H and from −2.16 to −0.28 for O.", "The remaining notes are on the crystal's structure and ground state.", "Its volume ends 6% smaller than in the measured structure from which it began. The calculation leaves out thermal and zero-point expansion."]}, "run_times": {"this_property": ["r²SCAN+rVV10 finite-difference Γ-point phonons with their ground state (30 atoms, 36 k-points): 2.5 min on 16 vCPUs (AMD EPYC).", "r²SCAN DFPT permittivity and Born charges with their ground state (30 atoms, 36 k-points, further k-points of its own for the field's response): 10 s on 16 vCPUs (Intel Xeon).", "Together these used 43 vCPU-minutes."]}}